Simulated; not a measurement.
{"formula": "La6Au2N", "space_group": "P2_1/c", "property": "Bader charges", "method": {"name": "r²SCAN, with Bader's analysis of the density", "program": "our DFT code", "known_error": "In our tests on over 100 crystals, our DFT code's and VASP's mean charges of an element differed by 0.01 e in the median, and by about 0.3 e at most, in perchlorates, where our DFT code's match a calculation with all the electrons."}, "notes": ["Sites are numbered by element in the order of the structure's list, and are given only where an element's atoms differ by 0.05 e or more.", "A Bader charge is not an oxidation state: in a salt it's usually smaller, and in an alloy it also counts how the atoms share the space.", "Our own script averages the atoms' charges, and gives any maximum of the density on a bond between two like atoms of a non-metal or metalloid to those atoms.", "Electrons between the atoms, as in an electride, count as an atom's unless the density has a maximum there.", "The values leave out spin–orbit coupling."], "caution": "The crystal's structure or ground state is in some doubt; see the notes after the results.", "values": {"mean_charges_e": {"La": 1.04, "Au": -2.09, "N": -1.82}, "charges_of_unlike_sites_e": {"La1": 1.06, "La2": 0.99, "La3": 1.06}, "mean_basin_volumes_Å3": {"La": 29.2, "Au": 37.3, "N": 15.2}, "electrons_outside_the_atoms_per_formula_unit": 0.22}, "structure": {"cell": {"a": 6.861, "b": 7.472, "c": 12.498, "beta": 123.3}, "sites": [["La", "4e", 0.1129, 0.0251, 0.2366], ["La", "4e", 0.2301, 0.706, 0.0563], ["La", "4e", 0.3635, 0.1781, 0.0554], ["Au", "4e", 0.3025, 0.0956, 0.7445], ["N", "2a", 0, 0, 0]], "relaxed_in": "r²SCAN", "starting_structure": "a calculated one from the Alexandria database"}, "ground_state": {"method": "r²SCAN", "program": "our DFT code", "energy_above_hull_meV_per_atom": 20, "magnetic_order": "ferromagnetic", "kind_of_order_is_decided_in_this_method": false}, "notes_on_the_results": {"notes": ["The density has maxima away from the nuclei, whose 0.22 electrons per formula unit belong to no atom.", "The remaining notes are on the crystal's structure and ground state.", "The magnetic order is undecided, since a rougher run with opposed spins, which are slight within the atomic spheres, ended near or below parallel spins and wasn't followed up. DFT often gives a metal weak moments that the real one lacks, so this one's may not be real."]}, "run_times": {"this_property": ["Our DFT code, r²SCAN single point with Bader charges (18 atoms, 180 k-points, spin-polarised): 2.4 min on 16 vCPUs (AMD EPYC)."]}}